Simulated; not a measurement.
{"formula": "AlV3O9", "space_group": "C2/c", "property": "vacancy", "of": {"defect": "V vacancy", "site": ["V", "4e", 0, 0.4858, 0.25], "charge": 0}, "method": {"name": "r²SCAN supercell, relaxed in a fixed cell", "program": "dft", "known_error": "In 25 pure metals the vacancy's energy was 0.3 eV from the measured one on average and up to 1.1 eV off, and five vacancies other than O's in compounds with a gap were 0.2 to 1.1 eV too low; no alloy or metallic compound was checked, and of magnetic compounds only two oxides, whose O vacancies were 0.3 and 0.9 eV too high."}, "notes": ["It is in a supercell of 104 atoms that repeats every 12.0 Å.", "In the compound the chemical potential of V is at most its element's, and wherever it is lower, the vacancy costs less by as much.", "Only the neutral defect was calculated, though in a crystal with a gap a charged one may cost less.", "An element's sites are numbered in the order in which the structure lists them.", "The remaining notes are on the crystal's structure and ground state.", "In our tests on thirteen oxides of pentavalent V, the gap in r²SCAN was from 13% narrower than the measured one to 30% wider, and more often wider."], "structure": {"cell": {"a": 13.834, "b": 6.854, "c": 9.838, "beta": 125.85}, "sites": [["Al", "4c", 0.25, 0.25, 0], ["V", "4e", 0, 0.4858, 0.25], ["V", "8f", 0.1248, 0.1031, 0.1823], ["O", "4a", 0, 0, 0], ["O", "8f", 0.0734, 0.3337, 0.1939], ["O", "8f", 0.1033, 0.3762, 0.9076], ["O", "8f", 0.1693, 0.0355, 0.8476], ["O", "8f", 0.2333, 0.1294, 0.1586]], "relaxed_in": "r²SCAN", "starting_structure": "a calculated one from the Alexandria database"}, "values": {"formation_energy_with_its_atom_put_in_its_element_eV": 11.72, "the_same_with_no_atom_moved_eV": 16.52, "element_as": "bcc V (space group Im-3m)", "change_of_net_moment_muB": 1.0}, "ground_state": {"method": "r²SCAN", "program": "dft", "energy_above_hull_meV_per_atom": 7, "magnetic_order": "none"}, "notes_on_the_results": {"notes": ["Of the sites that DFT relaxed, the cheapest is V1.", "Relaxing moves the nearest atoms: 4 O by between 0.61 Å inwards and 0.22 Å outwards. That counts only the distance from the site, and the whole move is up to 1.86 Å. The distances that shorten by 0.4 Å or more, to under 3.6 Å, are 1 O–O from 2.72 to 1.21 Å, 1 O–O from 2.84 to 1.65 Å, 1 O–V from 4.50 to 2.83 Å, 1 O–V from 5.07 to 3.54 Å, 1 Al–O from 4.21 to 3.34 Å, 1 O–O from 4.18 to 2.96 Å and 10 more, which may include new bonds.", "The crystal's gap in r²SCAN is 2.74 eV, and the vacancy leaves 5.0 electrons in it, about 0.5 eV above the valence band, and 2.0 electrons in it, about 1.0 eV above the valence band.", "A learned potential (PET-OMat) gave DFT its first guesses. It also pushed the atoms around this vacancy to look for other minima, and the lowest that it reached in that way led DFT to the form that counts. Such a search can miss a still lower one. From the undistorted crystal, DFT reached the same energy. 12 further starting structures for DFT had a new bond or two between the vacancy's anions. Those gave no clearly lower form. Also relaxed: V2 from a pushed guess, 0.01 eV higher (its largest move is O's 1.99 Å, its shortest new contact is O–O at 1.21 Å and its highest filled level lies about 0.8 eV above the valence band); V2 from a starting structure with bonded anions, 0.07 eV higher (its largest move is O's 2.86 Å, its shortest new contact is O–O at 1.21 Å and its highest filled level lies about 0.9 eV above the valence band); V2 from a starting structure with bonded anions, 0.10 eV higher (its largest move is O's 2.59 Å, its shortest new contact is O–O at 1.29 Å and its highest filled level lies about 0.9 eV above the valence band); V2 from a starting structure with bonded anions, 0.19 eV higher; V2 from a starting structure with bonded anions, 0.39 eV higher; V2 from a starting structure with bonded anions, 0.47 eV higher; V1 from a starting structure with bonded anions, 1.05 eV higher; V1 from a starting structure with bonded anions, 1.31 eV higher; V2 from the undistorted crystal, 1.36 eV higher; V2 from a starting structure with bonded anions, 2.92 eV higher."]}, "run_times": {"this_property": ["The learned potential PET-OMat, relaxations of a supercell with a vacancy (103 atoms, 2 defect positions): 6.4 min on 16 vCPUs (Intel Xeon).", "r²SCAN relaxation in a fixed cell, 33 runs (4 k-points): from 40 s (104 atoms, 7 steps) to 5.4 min (103 atoms, spin-polarised, 22 steps) on 16 vCPUs (AMD EPYC), summing to 75 min.", "r²SCAN single point, 38 runs: from 13 s (26 atoms, 48 k-points) to 2.0 min (103 atoms, 4 k-points, spin-polarised) on 16 vCPUs (AMD EPYC), summing to 36 min.", "r²SCAN single point (26 atoms, 16 k-points): 13 s on 4 vCPUs (AMD EPYC).", "Together these used 31 vCPU-hours.", "Its runs, timed or not, include those on the perfect crystal, but not any shared ones behind its element's energy."]}}